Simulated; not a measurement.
{"formula": "Ba", "space_group": "Im-3m", "property": "the elastic constants, and the bulk, shear and Young's moduli", "method": {"name": "small strains, starting from the crystal as relaxed in MS2", "program": "VASP 6.6.1", "run_in": "MS2", "as_run": ["VASP strained the relaxed crystal, in MS2."], "in_general": "The cell is strained slightly along each independent direction, its atoms are relaxed, and the elastic constants are read from the stresses, in the ground state's own method and magnetic order. The moduli are Hill's means for a dense polycrystal at 0 K. They say how a perfect crystal gives at first, and nothing of when it yields or breaks. Our DFT code, VASP or ABINIT gives the forces and stresses, and our own scripts fit the constants to them. Outside our DFT code they also relax the atoms, and they correct VASP's stress for its cutoff."}, "notes": ["VASP strained the relaxed crystal, in MS2."], "caution": "Some of these results are doubtful; see the notes after them.", "structure": {"cell": {"a": 5.03}, "sites": [["Ba", "2a", 0, 0, 0]], "relaxed_in": "MS2", "starting_structure": "a measured one from the Crystallography Open Database"}, "values": {"bulk_modulus_in_GPa": 8, "shear_modulus_in_GPa": 6, "Young's_modulus_in_GPa": 14}, "notes_on_the_results": {"notes": ["Elastic constants in GPa (atoms relaxed under strains of about 2%): C₁₁ = 11.7, C₁₂ = 6.7, C₄₄ = 10.1.", "A polycrystal, by Hill's mean: bulk modulus 8.4 GPa, shear modulus 5.8 GPa, Young's modulus 14.2 GPa, Poisson's ratio 0.22. The crystal is so anisotropic that the mean is only a rough guide, since Reuss's and Voigt's bounds put the shear modulus between 4.6 and 7.1 GPa."]}, "run_times": {"this_calculation": ["The learned potential PET-OMat, finite-difference Hessian to precondition DFT's relaxation, 2 runs (1 atom): 1 s each on 4 vCPUs (AMD EPYC).", "VASP, MS2 relaxation in a fixed cell for the elastic constants, 2 runs (1 atom, 19×19×19 k-mesh, 1 step): 71 s to 13 min each on 16 vCPUs (AMD EPYC).", "Together these used 3.9 vCPU-hours."]}}